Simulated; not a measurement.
{"formula": "RbNaReBr6", "space_group": "P-31c", "property": "band gap", "method": {"name": "HSE06, without phonons or spin–orbit coupling", "program": "dft", "known_error": "In our one test on a magnet of a 4d or 5d metal HSE06's gap was about 2 eV wider than the measured one, and in 44 magnetic insulators of 3d metals it missed by 0.7 eV on average."}, "notes": ["Whether the gap is direct is judged in the zone of the magnetic cell, which is twice as large as the crystal's primitive cell and folds its bands.", "Excitations within a partly filled d shell can absorb light far below this gap.", "Spin–orbit coupling, which is left out, may change this gap.", "The remaining notes are on the crystal's structure and ground state.", "The magnetic orders were compared without spin–orbit coupling, which is strong on Re, and can change which is lowest.", "r²SCAN+rVV10 can choose the wrong magnetic order, or give one to a crystal that really has none."], "caution": "The crystal's structure or ground state is in some doubt; see the notes after the results.", "structure": {"cell": {"a": 7.188, "c": 13.988}, "sites": [["Rb", "2b", 0, 0, 0], ["Na", "2c", "1/3", "2/3", 0.25], ["Re", "2d", "2/3", "1/3", 0.25], ["Br", "12i", 0.0414, 0.3902, 0.6446]], "relaxed_in": "r²SCAN+rVV10", "starting_structure": "a calculated one from the Alexandria database"}, "values": {"band_gap_eV": 2.93, "gap_type": "indirect", "least_direct_gap_eV": 2.97, "band_gap_with_spin_orbit_eV": null}, "ground_state": {"method": "r²SCAN+rVV10", "program": "dft", "energy_above_hull_meV_per_atom": 70, "band_gap_eV": 1.94, "band_gap_with_spin_orbit_eV": 1.69, "magnetic_order": "antiferromagnetic"}, "notes_on_the_results": {"notes": ["HSE06 with spin–orbit coupling isn't set up here for magnets. The change that the coupling makes in r²SCAN+rVV10 would leave a gap of 2.69 eV, but what it does to this partly filled shell there needn't hold in HSE06.", "The remaining notes are on the crystal's structure and ground state.", "The ground state's band edges weren't searched for again with spin–orbit coupling, so its gap with that may be too wide."]}, "run_times": {"this_property": ["HSE06 single point with band energies (36 atoms, 4 k-points, bands at 6 k-points, spin-polarised): 2.1 min on 32 vCPUs (Intel Xeon)."]}}